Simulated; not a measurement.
{"formula": "Co8Al", "space_group": "I4/mmm", "property": "orbital make-up of the electronic states", "method": {"name": "r²SCAN, with Löwdin's projections of the states", "program": "our DFT code", "known_error": "In our tests on 61 crystals, our DFT code and VASP agreed within 0.05 eV on a centre and 1 point on a share nine times in ten, but another choice of orbitals often changes a share by 10 to 60% of itself, and typically moves a centre by 0.1 eV, or by 0.3 for an early metal's d and 0.7 for a metal's p."}, "notes": ["Our DFT code projects the states on free atoms' orbitals, made orthogonal by Löwdin's method, and our own script averages over energy, so counts and shares are approximate.", "A shell's centre is the mean energy of the middle 80% of its filled states, over all its element's atoms, and its marks are the means around their 10% and 90% points. Its count includes its share of the bonds, so a formally empty shell has one too.", "Energies are from the Fermi level, and states are counted down to −12 eV, or −17 for Al 3p. A shell may have gaps between its marks, so its centre is a mean and needn't be a level. Weight in a distant band can pull a mark far out, and the centre too.", "Densities of states are of both spins, and are converged to about 5%, except beside narrow peaks and in dips. Those at the Fermi level are averaged over about 0.1 eV, so beside a steep edge they take in its tail.", "The rest of the states lies in shells that aren't named, such as most elements' outer s, or in no orbital, as between the atoms. Most metals' empty p shells aren't projected on, so their neighbours' counts and shares take in part of that weight.", "The remaining notes are on the crystal's structure and ground state.", "r²SCAN puts the magnetic metals Cr, Fe and Co too low in energy beside many of their compounds, so one that has been made can seem unstable, most of all where that element is among its competing phases.", "r²SCAN can give a metal moments that are too large, or that the real one lacks, and can choose the wrong order."], "values": {"filled_shells": {"Co 3d": {"electrons_per_atom": 7.8, "centre_eV": -2.84, "lower_mark_eV": -4.9, "upper_mark_eV": -1.0}, "Al 3p": {"electrons_per_atom": 2.7, "centre_eV": -4.34, "lower_mark_eV": -7.3, "upper_mark_eV": -1.4}}, "states_at_the_fermi_level_per_eV_per_atom": 0.57, "mean_states_per_eV_per_atom_in_ranges_from_the_fermi_level": {"−1.5 to 0 eV": 1.0, "−0.3 to 0 eV": 0.63, "0 to 0.3 eV": 0.62, "0 to 1.5 eV": 1.04}, "shares_at_the_fermi_level_percent": {"Co 3d": 83, "Al 3p": 4, "the rest": 13}, "states_at_the_fermi_level_per_eV_per_atom_of_its_element": {"Co 3d": 0.53, "Al 3p": 0.23}}, "structure": {"cell": {"a": 7.509, "c": 3.536}, "sites": [["Co", "8h", 0.3285, 0.3285, 0], ["Co", "8i", 0.3389, 0, 0], ["Al", "2a", 0, 0, 0]], "relaxed_in": "r²SCAN", "starting_structure": "a calculated one from the Alexandria database"}, "ground_state": {"method": "r²SCAN", "program": "our DFT code", "energy_above_hull_meV_per_atom": 50, "magnetic_order": "ferromagnetic"}, "notes_on_the_results": {"notes": ["Within 1.5 eV of the Fermi level the density of states, per eV and atom and averaged over about 0.1 eV, is highest (1.58) at the lower end of that range. Within 1.5 eV of the Fermi level it is lowest (0.56) at +0.05 eV."]}, "run_times": {"this_property": ["Our DFT code, r²SCAN single point with density of states (9 atoms, 11×11×11 k-mesh, 21×21×21 k-mesh for the density of states, spin-polarised): 72 s on 16 vCPUs (AMD EPYC)."]}}